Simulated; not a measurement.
{"formula": "MnAl2Se3S", "space_group": "P1", "property": "lattice thermal conductivity", "of": {"temperature_K": 300}, "method": {"name": "the phonons' Boltzmann equation with three-phonon, four-phonon and isotope scattering but none by spins, and wave-like tunnelling between branches, on forces from r²SCAN", "program": "The DFT code, phono3py 4.13 and FourPhonon 1.3, with our own scripts for the force constants", "known_error": "In our test of r²SCAN near 300 K on 44 crystals that are bonded in three dimensions, it lay typically 13% above single crystals' measured values and 50% above polycrystals', and one in ten was off by a factor of 2. None of those was a metal or a magnet, or held hydrogen."}, "notes": ["Se and S are ordered here on sites with like surroundings, over which a real sample may mix them at random. The conductivity is the ordered model's. Scattering by disorder is left out, so the disordered alloy's may be several times lower, above all where it mixes unlike masses.", "The conductivity is a mean over directions, for the perfect lattice as it is at 0 K, whether or not that survives to this temperature.", "The force constants were fitted to the forces in 142 randomly displaced supercells, with Born charges found by perturbation theory with PBEsol+U, on the crystal as relaxed in that, with a U of 3.9 eV on Mn.", "The forces are those of the antiferromagnetic state that was calculated, at 0 K. Heat that the spins carry is left out, and so is their scattering of phonons. That scattering would lower the lattice's part, above all where the spins are disordered. In our test at 300 K, MnF₂, MnO and MnTe, and NiO and Fe₂O₃ with a U, came out at 0.7 to 1.4 times their measured conductivities, but Cr₂O₃ at 3.4 times.", "The strongest bonds set the cubic forces' share, which says little of a loosely held atom.", "The carriers' medians are weighted by the heat that each mode carries, and that of the free path needn't be the product of the other two. These medians follow whichever modes still carry the heat, so more scattering can raise them.", "Branches are counted from the lowest at each wavevector.", "The phonons' mesh has 1,573 wavevectors, and a listed mode's share of the heat is that of all its equivalent wavevectors together. The modes nearest Γ also stand for the longer waves that the mesh misses, so their shares, and those of the lowest frequencies, depend on the mesh.", "Tunnelling between branches is in the conductivity, and is left out of the shares of the heat and of the medians.", "The grains' walls are taken to scatter every phonon. The values by axis within one grain include tunnelling.", "An element's sites are numbered in the order in which the structure lists them.", "The heat capacity and the diffusivity too are the vibrations' alone.", "Wavevectors q are in the reciprocal axes of the conventional cell.", "The remaining notes are on the crystal's structure and ground state.", "r²SCAN can choose the wrong magnetic order, or give one to a crystal that really has none."], "caution": "The crystal's structure or ground state is in some doubt; see the notes after the results.", "values": {"conductivity_W_per_m_K": 7.6, "conductivity_by_axis_W_per_m_K": {"a": 6.4, "b": 6.9, "c": 8.4}, "principal_conductivities_W_per_m_K": [6.3, 6.9, 9.5], "isotopically_pure_conductivity_W_per_m_K": 7.7, "conductivity_in_100_nm_grains_W_per_m_K": 3.7, "conductivity_by_axis_within_one_100_nm_grain_W_per_m_K": {"a": 3.2, "b": 3.3, "c": 4.0}, "frequency_below_which_heat_is_carried_in_100_nm_grains_cm-1": {"50%": 51, "90%": 113}, "percent_of_heat_by_the_lowest_three_branches_in_100_nm_grains": 79, "lattice_thermal_diffusivity_mm2_per_s": 4.9, "isochoric_heat_capacity_MJ_per_m3_K": 1.53, "heat_carriers": {"median_free_path_nm": 110, "median_speed_km_per_s": 2.5, "median_lifetime_ps": 41, "percent_of_heat_capacity_that_carries_half_the_heat": 0.91}, "frequency_below_which_heat_is_carried_cm-1": {"50%": 40, "90%": 80}, "percent_of_heat_by_frequency_cm-1": {"0 to 20": 16, "20 to 40": 34, "40 to 60": 31, "60 to 80": 9, "80 to 100": 3, "100 to 120": 3, "over 120": 4}, "percent_of_heat_by_branch": {"1": 35, "2": 32, "3": 22, "4": 2, "5": 1, "6": 2, "7 to 21": 6}, "modes_that_carry_the_most_heat": [{"branch": 1, "at": "q = (1/13, 0, 0)", "equivalent_wavevectors": 2, "frequency_cm-1": 11, "speed_km_per_s": 3.0, "lifetime_ps": 270, "percent_of_heat": 1.7}, {"branch": 1, "at": "q = (0, 1/11, 0)", "equivalent_wavevectors": 2, "frequency_cm-1": 13, "speed_km_per_s": 2.7, "lifetime_ps": 260, "percent_of_heat": 1.6}, {"branch": 1, "at": "q = (0, 1/11, −1/11)", "equivalent_wavevectors": 2, "frequency_cm-1": 13, "speed_km_per_s": 2.9, "lifetime_ps": 230, "percent_of_heat": 1.5}, {"branch": 3, "at": "q = (0, 0, 1/11)", "equivalent_wavevectors": 2, "frequency_cm-1": 23, "speed_km_per_s": 4.1, "lifetime_ps": 120, "percent_of_heat": 1.4}, {"branch": 3, "at": "q = (1/13, 0, 0)", "equivalent_wavevectors": 2, "frequency_cm-1": 22, "speed_km_per_s": 4.2, "lifetime_ps": 120, "percent_of_heat": 1.4}, {"branch": 2, "at": "q = (0, 1/11, 0)", "equivalent_wavevectors": 2, "frequency_cm-1": 17, "speed_km_per_s": 2.8, "lifetime_ps": 210, "percent_of_heat": 1.3}, {"branch": 2, "at": "q = (0, 1/11, −1/11)", "equivalent_wavevectors": 2, "frequency_cm-1": 17, "speed_km_per_s": 3.1, "lifetime_ps": 170, "percent_of_heat": 1.3}, {"branch": 3, "at": "q = (0, 1/11, −1/11)", "equivalent_wavevectors": 2, "frequency_cm-1": 26, "speed_km_per_s": 4.2, "lifetime_ps": 89, "percent_of_heat": 1.2}], "heat_capacity_weighted_anharmonic_linewidth_percent_of_frequency": 0.98, "cubic_forces_at_classical_thermal_displacements_percent_of_harmonic": 18, "four_phonon_percent_of_heat_carrying_phonons_scattering": 8, "tunnelling_percent_of_conductivity": 1}, "structure": {"cell": {"a": 5.628, "b": 5.679, "c": 6.631, "alpha": 115.28, "beta": 114.29, "gamma": 90.54}, "sites": [["Mn", "1a", 0, 0, 0], ["Al", "1a", 0.2418, 0.7312, 0.4868], ["Al", "1a", 0.4846, 0.4861, 0.9951], ["Se", "1a", 0.1123, 0.5899, 0.7261], ["Se", "1a", 0.6003, 0.1188, 0.7272], ["Se", "1a", 0.8598, 0.8613, 0.2601], ["S", "1a", 0.3692, 0.389, 0.2463]], "relaxed_in": "r²SCAN", "starting_structure": "a calculated one from the Open Quantum Materials Database"}, "ground_state": {"method": "r²SCAN", "program": "dft", "energy_above_hull_meV_per_atom": 3, "magnetic_order": "antiferromagnetic"}, "notes_on_the_results": {"notes": ["The direction of the lowest principal value lies 19° from a.", "The conductivity would be 9% higher without four-phonon scattering, and unchanged in the relaxation-time approximation.", "Our own correction for the longest sound waves, which phono3py's mesh samples poorly, gives 12% of the conductivity.", "By the fitted force constants, the lowest optical mode at Γ is 81 cm⁻¹, with 70% of its kinetic energy on Se (31% on Se2 and 25% on Se1) and 21% on Mn; and the lowest mode of the waves that double the cell, at q = (1/2, 0, 1/2), is 47 cm⁻¹, with 67% of its kinetic energy on Se (26% on Se3 and 24% on Se2), 18% on Mn and 13% on Al. A mode can be low because its atoms are heavy, so these shares needn't show which atom is held most loosely.", "A separate calculation of its harmonic spectrum, by frozen waves, found no imaginary mode at its own wavevectors.", "The remaining notes are on the crystal's structure and ground state.", "Without a U, the gap in r²SCAN of a compound with moments on an open d shell can be several times too narrow."]}, "run_times": {"this_property": ["Drawing of randomly displaced supercells: 2 s on 4 vCPUs (AMD EPYC).", "r²SCAN single point, 146 runs (spin-polarised): from 13 s (42 atoms, 6 k-points) to 69 s (70 atoms, 12 k-points) on 16 vCPUs (AMD EPYC), summing to 72 min.", "PBEsol+U single point (14 atoms, 32 k-points, spin-polarised): 13 s on 4 vCPUs (AMD EPYC).", "PBEsol+U single point (14 atoms, 140 k-points, spin-polarised): 19 s on 16 vCPUs (AMD EPYC).", "PBEsol+U relaxation (14 atoms, 32 k-points, spin-polarised, 6 steps): 15 s on 16 vCPUs (AMD EPYC).", "PBEsol+U single point with band energies, 3 runs (14 atoms, 140 k-points, spin-polarised): from 19 s (bands at 15 k-points) to 39 s (bands at 130 k-points) on 16 vCPUs (AMD EPYC), summing to 85 s.", "PBEsol+U DFPT permittivity and Born charges with their ground state (14 atoms, 60 k-points, further k-points of its own for the field's response, spin-polarised): 87 s on 16 vCPUs (AMD EPYC).", "phono3py and FourPhonon, phonon Boltzmann transport with three-phonon scattering and randomly sampled four-phonon processes, after a fit of force constants to given forces (7 atoms, 1,573 three-phonon q-points): 9.7 min on 16 vCPUs (AMD EPYC).", "Together these used 23 vCPU-hours."]}}